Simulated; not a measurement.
{"molecule": "SnHI2", "what": "The cross section and rate for the ionisation of hydridodiiodotin by electrons, with its polarisability, in the gas", "formula": "HI2Sn", "about": "Each species is calculated as one molecule in vacuum, in its lowest form found. Molecules are chosen to fill series, and some have never been made.", "series": ["The ions of MHI2, in the gas", "The ions of SnI2X, in the gas", "The ions of SnHX2, in the gas", "The ions of SnHₙI2, in the gas", "The ions of SnH₃₋ₙIₙ, in the gas", "The ions of SnHIₙ, in the gas"], "method": {"structure": "The lowest form found of the neutral, a doublet, from starts that the learned potential OrbMol-v2 proposed. It was relaxed in ωB97X-D3(BJ), in PySCF.", "cross_section": "The binary-encounter-Bethe (BEB) model of Kim and Rudd (Phys. Rev. A 50, 3954), a formula with no fitted constant, on the binding and kinetic energies of Hartree–Fock orbitals from PySCF 2.15.1. Those are in def2-TZVP. The level with the largest share (89%) of the orbital that ωB97X-D3(BJ)'s ion lacks is moved to ωB97M-V's vertical ionisation energy, as is any that lies above that, and the others keep Hartree–Fock's energies, which are often too deep. The rates depend strongly on those levels, so they're rougher than the peak. It's the total over all the ions that a collision gives, but leaves out excitation followed by autoionisation. Orbitals of like energies are listed together. Atoms beyond Ne have that basis uncontracted, and SBKJC core potentials, after Huo and Kim (Chem. Phys. Lett. 319, 576). Ionisation from those cores is left out.", "on_G₀W₀'s_levels": "The same sum, on ωB97X-D3(BJ)'s orbitals in that basis, with their binding energies from PySCF's G₀W₀ (density-fitted, by analytic continuation), and with no level moved. Each estimates a band of the photoelectron spectrum, without spin–orbit coupling, though beyond about 20 eV a real band often breaks up into satellites. Levels that DFT puts deeper than 40 eV only keep DFT's energies, and are marked so. A level's make-up is Löwdin's, in the free atoms' orbitals. Each spin has levels of its own, which only roughly stand for the ion's multiplets.", "dipole_and_polarisability": "ωB97M-V without its VV10 term, in PySCF, with all electrons in x2c-TZVPPall and diffuse functions. The polarisability is the electronic part alone, from the dipole in small static fields."}, "checks_against_measurements": ["On 13 measured peak cross sections of main-group molecules (etchants, CO2 and halides of Si, Ga, Ge and Sn), BEB on Hartree–Fock's levels is off by a mean of 1.54 Å² (20.6%), and it misses the limits that were set beforehand (20% in values, 50% in their differences, and 85% of those with the right sign). Its mean signed error is -9.8%, and its largest is 3.71 Å². Its differences between related molecules are 38% off, and 10 of the 11 that are clearly not zero have the right sign. On those 13, BEB on G₀W₀'s levels is off by 22.7%, and misses the limits too. On 7 more (alcohols, oxides of nitrogen and C2H2), which are too few to judge, the two are off by 12.5% and 20.6%, or 16.1% and 19.5% with a rough value for SiMe4.", "The rates, and the cross sections away from the peak, aren't checked.", "On 240 measured photoelectron bands up to 20 eV, of 50 small closed-shell molecules with no metal (matched in order), G₀W₀ is off by a mean of 0.24 eV (1.6%) and at most 1.0 eV, which passes the limit of 3% that was set beforehand. On 58 measured first bands of closed shells, many with heavy atoms, G₀W₀ is off by a mean of 0.15 eV (1.3%) and at most 0.5 eV, which passes the limit of 3% that was set beforehand. Radicals' aren't checked.", "On 16 measured polarisabilities (of hydrides, halides, three metallocenes and OsO4), ωB97M-V is off by a mean of 0.31 Å³ (3.6%), which passes the limit of 6% that was set beforehand, as do its trends. It had no case like this one, so this counts as unchecked."], "vertical_ionisation_energy_eV": {"ωB97M-V": 8.32, "PBE0-D3(BJ)": 8.21, "r²SCAN-D4": 8.21, "B2GP-PLYP-D3(BJ)": 8.17, "CCSD(T)": 8.16}, "Hartree–Fock_orbitals_[binding_eV,kinetic_eV,electrons]": [[9.0, 12.9, 1, "moved to the ionisation energy"], [10.2, 13.3, 3], [10.5, 13.0, 3], [10.8, 11.7, 1], [11.3, 11.0, 1], [11.7, 12.5, 1], [12.2, 12.1, 2], [13.1, 11.8, 1], [16.7, 9.6, 1], [17.9, 9.3, 1], [24.2, 10.2, 2], [24.8, 9.1, 2]], "BEB_cross_section_Å²": {"10 eV": 0.282, "12 eV": 1.74, "15 eV": 4.82, "20 eV": 8.75, "30 eV": 12.9, "50 eV": 15.0, "70 eV": 14.5, "100 eV": 13.1, "200 eV": 9.37, "500 eV": 5.07, "1000 eV": 2.97}, "its_peak": {"eV": 52, "Å²": 15.0}, "BEB_rate_coefficient_for_Maxwellian_electrons_m³_per_s": {"kT = 2 eV": {"value": 8.7e-16, "with_the_methods'_highest_and_lowest_ionisation_energies": [8.7e-16, 9.1e-16]}, "kT = 3 eV": {"value": 6e-15, "with_the_methods'_highest_and_lowest_ionisation_energies": [6e-15, 6.2e-15]}, "kT = 5 eV": {"value": 3.3e-14, "with_the_methods'_highest_and_lowest_ionisation_energies": [3.3e-14, 3.3e-14]}, "kT = 10 eV": {"value": 1.4e-13, "with_the_methods'_highest_and_lowest_ionisation_energies": [1.4e-13, 1.4e-13]}}, "on_G₀W₀'s_levels": {"G₀W₀_levels_[binding_eV,kinetic_eV,electrons,make-up]": [[8.5, 13.1, 1, "43% I 5p, 33% Sn 5p"], [9.8, 13.5, 3, "99% I 5p"], [10.1, 13.3, 3, "94% I 5p"], [10.4, 11.6, 1, "87% I 5p"], [10.8, 11.2, 1, "76% I 5p, 21% Sn 5p"], [11.3, 12.6, 1, "77% I 5p"], [11.7, 12.2, 2, "60% I 5p, 22% Sn 5p"], [12.3, 11.9, 1, "36% I 5p, 29% Sn 5p"], [15.7, 9.6, 1, "45% Sn 5s, 21% I 5p"], [16.3, 9.5, 1, "49% Sn 5s"], [21.0, 10.4, 2, "89% I 5s"], [21.5, 9.2, 2, "81% I 5s"]], "BEB_cross_section_Å²": {"10 eV": 0.295, "12 eV": 2.19, "15 eV": 5.53, "20 eV": 9.71, "30 eV": 14.2, "50 eV": 16.2, "70 eV": 15.7, "100 eV": 14.1, "200 eV": 9.99, "500 eV": 5.38, "1000 eV": 3.14}, "its_peak": {"eV": 51, "Å²": 16.2}, "BEB_rate_coefficient_for_Maxwellian_electrons_m³_per_s": {"kT = 2 eV": 1e-15, "kT = 3 eV": 7e-15, "kT = 5 eV": 3.7e-14, "kT = 10 eV": 1.5e-13}, "agreement": "Its first level, at 8.53 eV, is 1% above ωB97M-V's vertical ionisation energy without its spin–orbit shift. Its peak is 8% above that on Hartree–Fock's levels, and its rate at kT = 3 eV is 15% above theirs."}, "in_ωB97M-V": {"dipole_moment_D": 1.64, "mean_polarisability_Å³": 17.6}, "atoms_in_ωB97X-D3(BJ)_Å": "Sn 0.000 0.000 0.000; H 1.241 -0.919 -0.765; I 0.877 2.486 0.215; I -0.313 -0.983 2.436", "run_times": ["ωB97X-D3(BJ) relaxations of a neutral species, with its vibrations, and its single points in four functionals and with spin–orbit coupling, and its ions at that structure, its Hartree–Fock orbitals and its dipole in small fields, in PySCF (4 atoms): 399 s on 8 vCPUs (AMD EPYC).", "ωB97X-D3(BJ) single points of a neutral and its cation, with the neutral's Hartree–Fock orbitals and G0W0 levels, in PySCF (4 atoms): 80 s on 4 vCPUs (Intel Xeon)."]}